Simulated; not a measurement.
{"formula": "Ag2MgNiF6", "space_group": "Fm-3m", "property": "orbital make-up of the electronic states", "method": {"name": "r²SCAN+U (U = 2.4 eV on Ni), with Löwdin's projections of the states", "program": "our DFT code", "known_error": "In our tests on eleven compounds of Cr to Ni, VASP's U, which acts on other orbitals than our DFT code's, gave the d states 1 to 9 points more of the valence edge, in one made the lowest empty state another band's, and moved the d states' centre up by up to 0.4 eV and the anion's p down by up to 0.6 in the five where those were compared, while another choice of orbitals often changes a share by 10 to 60% of itself."}, "notes": ["Our DFT code projects the states on free atoms' orbitals, made orthogonal by Löwdin's method, and our own script averages over energy, so counts and shares are approximate.", "A shell's centre is the mean energy of the middle 80% of its filled states, over all its element's atoms, and its marks are the means around their 10% and 90% points. Its count includes its share of the bonds, so a formally empty shell has one too.", "What a shell has below the lowest energy that is counted, as in the 2s bands of N, O and F, is left out, so its count can be short.", "Energies are from the valence-band top, and states are counted down to −12 eV. A shell may have gaps between its marks, so its centre is a mean and needn't be a level. Weight in a distant band can pull a mark far out, and the centre too.", "The U lowers the filled states of the shell that it acts on and raises the empty ones, so these figures depend on its size.", "The shares of the highest filled and the lowest empty state are means over any states that are degenerate with them. Those within 0.3 eV can differ, since a flatter band nearby can outweigh that state.", "The remaining notes are on the crystal's structure and ground state.", "In our tests on five chlorides and bromides, the gap in r²SCAN with a U was up to 1.5 eV too narrow. We have tested no fluoride, whose gap may be several eV too narrow.", "r²SCAN+U can choose the wrong magnetic order, or give one to a crystal that really has none."], "caution": "Some of these results are doubtful; see the notes after them.", "structure": {"cell": {"a": 7.862}, "sites": [["Ag", "8c", 0.25, 0.25, 0.25], ["Mg", "4a", 0, 0, 0], ["Ni", "4b", 0.5, 0.5, 0.5], ["F", "24e", 0.248, 0, 0]], "relaxed_in": "r²SCAN+U (U = 2.4 eV on Ni)", "starting_structure": "a calculated one from the Alexandria database"}, "values": {"filled_shells": {"Ag 4d": {"electrons_per_atom": 10.0, "centre_eV": -0.5, "lower_mark_eV": -1.7, "upper_mark_eV": -0.2}, "Ni 3d": {"electrons_per_atom": 8.1, "centre_eV": -1.66, "lower_mark_eV": -4.9, "upper_mark_eV": -0.3}, "F 2p": {"electrons_per_atom": 5.8, "centre_eV": -3.25, "lower_mark_eV": -4.9, "upper_mark_eV": -1.2}}, "shares_within_0.3_eV_of_the_valence_band_top_percent": {"Ag 4d": 68, "F 2p": 19, "Ni 3d": 12}, "shares_within_0.3_eV_of_the_conduction_band_bottom_percent": {"F 2p": 2, "the rest": 97}, "shares_of_the_highest_filled_state_percent": {"Ag 4d": 50, "F 2p": 28, "Ni 3d": 22}, "shares_of_the_lowest_empty_state_percent": {"the rest": 100}}, "ground_state": {"method": "r²SCAN+U", "program": "our DFT code", "energy_above_hull_meV_per_atom": 24, "magnetic_order": "antiferromagnetic"}, "notes_on_the_results": {"notes": ["The rest of the states lies in shells that aren't named, such as most elements' outer s, or in no orbital, as between the atoms. At the conduction-band bottom it is so large that the named shells are a poor description. Most metals' empty p shells aren't projected on, so their neighbours' counts and shares take in part of that weight."]}, "run_times": {"this_property": ["Our DFT code, r²SCAN+U single point with density of states (20 atoms, 100 k-points, 700-point k-mesh for the density of states, spin-polarised): 35 s on 16 vCPUs (AMD EPYC)."]}}